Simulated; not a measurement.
{"formula": "C11H14ClNO3S", "space_group": "P-1", "property": "Bader charges", "method": {"name": "r²SCAN+rVV10, with Bader's analysis of the density", "program": "our DFT code", "known_error": "In our tests on over 100 crystals, our DFT code's and VASP's mean charges of an element differed by 0.01 e in the median, and by about 0.3 e at most, in perchlorates, where our DFT code's match a calculation with all the electrons."}, "notes": ["Sites are numbered by element in the order of the structure's list, and are given only where an element's atoms differ by 0.05 e or more.", "A Bader charge is not an oxidation state: in a salt it's usually smaller, and in an alloy it also counts how the atoms share the space.", "Our own script averages the atoms' charges, and gives any maximum of the density on a bond between two like atoms of a non-metal or metalloid to those atoms.", "The remaining notes are on the crystal's structure and ground state.", "In a crystal of molecules, the gap in r²SCAN+rVV10 was typically 35 to 45% narrower than by G₀W₀ in our tests."], "structure": {"cell": {"a": 8.689, "b": 8.754, "c": 8.748, "alpha": 103.38, "beta": 105.6, "gamma": 93.52}, "sites": [["C", "2i", 0.0294, 0.2716, 0.1143], ["C", "2i", 0.039, 0.8388, 0.8232], ["C", "2i", 0.0427, 0.7195, 0.0448], ["C", "2i", 0.1796, 0.938, 0.9176], ["C", "2i", 0.1817, 0.8214, 0.1424], ["C", "2i", 0.2513, 0.9294, 0.077], ["C", "2i", 0.2742, 0.2823, 0.7611], ["C", "2i", 0.2751, 0.3788, 0.5117], ["C", "2i", 0.3421, 0.5712, 0.7866], ["C", "2i", 0.3556, 0.404, 0.6961], ["C", "2i", 0.4672, 0.6175, 0.2743], ["H", "2i", 0.0155, 0.1523, 0.3008], ["H", "2i", -0.008, 0.6339, 0.0954], ["H", "2i", 0.1378, 0.3514, 0.1872], ["H", "2i", 0.1452, 0.2907, 0.729], ["H", "2i", 0.1508, 0.404, 0.4934], ["H", "2i", 0.215, 0.5834, 0.7712], ["H", "2i", 0.2348, 0.0228, 0.8694], ["H", "2i", 0.2891, 0.1614, 0.7048], ["H", "2i", 0.2734, 0.2579, 0.4417], ["H", "2i", 0.3212, 0.3067, 0.8947], ["H", "2i", 0.3354, 0.46, 0.4619], ["H", "2i", 0.4042, 0.5964, 0.9175], ["H", "2i", 0.3925, 0.6586, 0.7364], ["H", "2i", 0.4679, 0.1519, 0.5671], ["O", "2i", 0.1552, 0.696, 0.3767], ["O", "2i", 0.288, 0.9724, 0.4549], ["O", "2i", 0.3552, 0.5224, 0.1793], ["N", "2i", 0.4397, 0.7601, 0.3669], ["S", "2i", 0.2577, 0.814, 0.3485], ["Cl", "2i", 0.4272, 0.055, 0.188]], "relaxed_in": "r²SCAN+rVV10", "starting_structure": "a measured one from the Crystallography Open Database"}, "values": {"mean_charges_e": {"C": 0.12, "H": 0.08, "O": -1.33, "N": -1.45, "S": 3.18, "Cl": -0.22}, "charges_of_unlike_sites_e": {"C1": -0.01, "C2": -0.02, "C3": 0.0, "C4": 0.03, "C5": -0.17, "C6": 0.07, "C7": -0.05, "C8": -0.03, "C9": -0.01, "C10": 0.07, "C11": 1.47, "H1": 0.08, "H2": 0.11, "H3": 0.12, "H4": 0.04, "H5": 0.03, "H6": 0.02, "H7": 0.09, "H8": 0.02, "H9": 0.02, "H10": 0.04, "H11": 0.02, "H12": 0.03, "H13": 0.01, "H14": 0.51, "O1": -1.37, "O2": -1.39, "O3": -1.22}, "mean_basin_volumes_Å3": {"C": 9.6, "H": 6.3, "O": 18.2, "N": 13.4, "S": 5.6, "Cl": 29.9}}, "ground_state": {"method": "r²SCAN+rVV10", "program": "our DFT code", "energy_above_hull_meV_per_atom": 226, "magnetic_order": "none"}, "notes_on_the_results": {"notes": ["The basins leave out 4% of the cell, where the density is under 0.001 electrons per bohr³.", "The remaining notes are on the crystal's structure and ground state.", "Its volume ends 8% smaller and its cell's c ends 6% shorter than in the measured structure from which it began. The calculation leaves out thermal and zero-point expansion."]}, "run_times": {"this_property": ["Our DFT code, r²SCAN+rVV10 single point with Bader charges (62 atoms, 80 k-points): 53 s on 16 vCPUs (Intel Xeon)."]}}